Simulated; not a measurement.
{"formula": "HgBeO2", "space_group": "I-42d", "property": "electric field gradients and quadrupole couplings", "method": {"name": "r²SCAN", "program": "dft", "known_error": "These runs use's own PAW data, which differ from the ground state's."}, "notes": ["The gradients are for atoms at rest. Vzz is the tensor's principal value of largest size. A coupling is the size of eQVzz/h, for the isotope's tabulated quadrupole moment Q (Stone, IAEA, INDC(NDS)-0833, 2021).", "Spin–orbit coupling is left out, which can move the gradients at and beside Hg. In our tests it moved some heavy elements' by next to nothing, and Bi's in Bi₂Se₃ by over half.", "We haven't compared a gradient at Hg with measurement, so the known error doesn't cover it."], "caution": "Some of these results are doubtful; see the notes after them.", "values": {"sites": {"Hg": {"Vzz_1e21_V_per_m2": 23.7, "asymmetry": 0.0, "Vzz_axis": "along c", "isotope": "201Hg", "quadrupole_coupling_size_MHz": 221, "highest_NQR_line_MHz": 111}, "Be": {"Vzz_1e21_V_per_m2": -0.043, "asymmetry": 0.0, "isotope": "9Be", "quadrupole_coupling_size_MHz": 0.055, "highest_NQR_line_MHz": 0.027}, "O": {"Vzz_1e21_V_per_m2": -3.17, "asymmetry": 0.9, "isotope": "17O", "quadrupole_coupling_size_MHz": 1.96, "highest_NQR_line_MHz": 0.528}}}, "structure": {"cell": {"a": 4.696, "c": 7.843}, "sites": [["Hg", "4a", 0, 0, 0], ["Be", "4b", 0, 0, 0.5], ["O", "8d", 0.3635, 0.25, 0.125]], "relaxed_in": "r²SCAN", "starting_structure": "a calculated one from the Alexandria database"}, "ground_state": {"method": "r²SCAN", "program": "dft", "energy_above_hull_meV_per_atom": 148, "magnetic_order": "none"}, "notes_on_the_results": {"notes": ["Where the asymmetry is near 1, Vzz's sign and axis say little.", "The remaining notes are on the crystal's structure and ground state.", "In r²SCAN, a gap as narrow as this crystal's is often half the real one, or less."]}, "run_times": {"this_property": ["r²SCAN single point with electric field gradients (8 atoms, 432 k-points): 11 s on 4 vCPUs (Intel Xeon)."]}}